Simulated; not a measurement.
{"formula": "Sr2CrVO6", "space_group": "Fm-3m", "property": "phonon spectrum", "method": {"name": "harmonic phonons by finite displacements in r²SCAN+U", "program": "The DFT code for the forces and phonopy 4.13 for the dynamical matrices, with our own scripts for the force constants, their interpolation and the sums", "known_error": "In our tests of r²SCAN on magnetic insulators, mostly with a U, the highest optical frequency at Γ, without any longitudinal shift, was typically 1% from the measured one and at worst 35% (17 crystals), and the entropy, which lacks the spins' part, up to 22% too low (4). Those tests had phonopy's usual interpolation, and not this one, which hasn't been tested against measurement. It's least sure for the softest sound waves, which it can make too stiff or too soft, and so for the displacements, above all in layers, chains or molecules."}, "notes": ["The force constants are from frozen waves at 4 distinct wavevectors, on a superlattice that is at least 10 Å across.", "Its magnetic state has less symmetry than its space group, as has any distortion that comes with it, which can split modes, and where it makes two kinds of one named point, the softer is listed.", "The LO–TO splitting is from Born charges and ε∞ found by perturbation theory with PBEsol+U, on the crystal as relaxed in PBEsol+U, with a U of 2.8 eV on Cr and 2.4 eV on V, so the longitudinal modes and the highest frequency are less sure than the rest.", "The sums over the modes are given whether or not the crystal survives to each temperature, and leave out anharmonicity, thermal expansion and the spins' part.", "An instability between the calculated wavevectors could be missed, as could a weak one to a uniform strain.", "The Debye temperature is that of a Debye spectrum with the same mean frequency, and can lie far from the usual one, which rests on the sound waves.", "The remaining notes are on the crystal's structure and ground state.", "In our tests on oxides, the gap in r²SCAN with a U missed measured ones by 0.5 eV on average, and was about as often too wide as too narrow.", "r²SCAN+U can choose the wrong magnetic order, or give one to a crystal that really has none."], "structure": {"cell": {"a": 7.679}, "sites": [["Sr", "8c", 0.25, 0.25, 0.25], ["Cr", "4a", 0, 0, 0], ["V", "4b", 0.5, 0.5, 0.5], ["O", "24e", 0.2556, 0, 0]], "relaxed_in": "r²SCAN+U (U = 1 eV on Cr and 1 eV on V)", "starting_structure": "a calculated one from the Alexandria database"}, "values": {"has_imaginary_modes": false, "highest_frequency_cm-1": 788, "optical_frequencies_at_gamma_cm-1": [73, 78, 78, 149, 149, 149, 164, 164, 164, 290, 290, 307, 307, 310, 311, 394, 394, 395, 460, 463, 463, 542, 553, 553, 555, 557, 788], "frequencies_at_zone_boundary_cm-1": {"X": [105, 105, 105, 117, 118, 118, 176, 176, 181, 211, 284, 286, 286, 298, 298, 302, 302, 338, 390, 390, 459, 459, 487, 498, 528, 528, 538, 555, 708, 767], "L": [109, 109, 115, 118, 118, 142, 192, 194, 203, 204, 216, 239, 278, 306, 335, 337, 339, 345, 402, 403, 431, 434, 487, 510, 544, 552, 558, 562, 753, 768]}, "dispersion_cm-1": {"(ζ, 0, 0)": {"ζ = 0": [0, 0, 0, 73, 78, 78, 149, 149, 149, 164, 164, 178, 290, 302, 307, 310, 311, 386, 394, 395, 460, 463, 463, 483, 542, 553, 555, 557, 703, 788], "ζ = 1/2*": [89, 89, 95, 131, 131, 133, 139, 168, 168, 187, 191, 223, 311, 316, 317, 317, 319, 324, 387, 388, 463, 467, 477, 502, 531, 547, 550, 563, 721, 779], "ζ = 1": [107, 107, 109, 116, 118, 118, 176, 177, 181, 212, 285, 287, 290, 292, 298, 317, 318, 332, 388, 390, 455, 459, 490, 495, 530, 533, 536, 566, 710, 764]}, "(ζ, ζ, 0)": {"ζ = 0": [0, 0, 0, 73, 78, 78, 149, 149, 149, 164, 164, 178, 290, 302, 307, 310, 311, 386, 394, 395, 460, 463, 463, 483, 542, 553, 555, 557, 703, 788], "ζ = 1/2*": [93, 108, 112, 128, 133, 151, 184, 192, 193, 199, 208, 239, 272, 307, 324, 332, 335, 366, 385, 388, 437, 440, 501, 506, 536, 544, 556, 557, 737, 770], "ζ = 1": [105, 105, 105, 117, 118, 118, 176, 176, 181, 211, 284, 286, 286, 298, 298, 302, 302, 338, 390, 390, 459, 459, 487, 498, 528, 528, 538, 555, 708, 767]}, "(ζ, ζ, ζ)": {"ζ = 0": [0, 0, 0, 73, 78, 78, 149, 149, 149, 164, 164, 179, 290, 299, 307, 309, 310, 387, 394, 395, 460, 463, 463, 484, 542, 553, 555, 555, 705, 788], "ζ = 1/4*": [73, 73, 124, 134, 135, 138, 141, 150, 151, 179, 180, 191, 285, 314, 319, 341, 344, 363, 376, 377, 455, 457, 475, 498, 544, 553, 555, 560, 723, 784], "ζ = 1/2": [109, 109, 115, 118, 118, 142, 192, 194, 203, 204, 216, 239, 278, 306, 335, 337, 339, 345, 402, 403, 431, 434, 487, 510, 544, 552, 558, 562, 753, 768]}}, "density_of_states": {"bin_width_cm-1": 40, "percent_of_modes": [0, 1, 10, 11, 8, 7, 5, 7, 10, 7, 4, 4, 6, 12, 2, 0, 0, 1, 3, 3]}, "mean_frequency_cm-1": 339, "mean_frequency_by_element_cm-1": {"Sr": 134, "Cr": 314, "V": 324, "O": 415}, "debye_temperature_of_the_mean_frequency_K": 651, "widest_gap_cm-1": 137, "branch_groups": [{"branches": 28, "range_cm-1": [0, 566], "kinetic_energy_percent": {"O": 58, "Sr": 21, "Cr": 11, "V": 10}}, {"branches": 1, "range_cm-1": [703, 753], "kinetic_energy_percent": {"O": 90}}, {"branches": 1, "range_cm-1": [761, 788], "kinetic_energy_percent": {"O": 98}}], "zero_point_energy_meV_per_atom": 63.1, "vibrational_free_energy_meV_per_atom": {"50 K": 63, "100 K": 62, "200 K": 53, "298 K": 36, "600 K": -52, "1000 K": -225}, "vibrational_entropy_J_per_K_mol_atoms": {"50 K": 1.0, "100 K": 4.6, "200 K": 12.8, "298 K": 19.9, "600 K": 35.1, "1000 K": 47.3}, "isochoric_heat_capacity_J_per_K_mol_atoms": {"50 K": 2.8, "100 K": 8.1, "200 K": 15.7, "298 K": 19.6, "600 K": 23.3, "1000 K": 24.3}, "isochoric_specific_heat_at_298_K_J_per_g_K": 0.522, "mean_on_site_force_constant_N_per_m": {"Sr": 108, "Cr": 334, "V": 374, "O": 191}, "rms_displacement_along_one_axis_at_298_K_Å": {"Sr": 0.077, "Cr": 0.052, "V": 0.058, "O": 0.08}, "rms_displacement_along_one_axis_at_0_K_Å": {"Sr": 0.04, "Cr": 0.035, "V": 0.036, "O": 0.057}}, "ground_state": {"method": "r²SCAN+U", "program": "dft", "energy_above_hull_meV_per_atom": 50, "magnetic_order": "antiferromagnetic"}, "notes_on_the_results": {"notes": ["For the interpolation, each force constant, apart from the dipoles' part, which is summed by Ewald's method, is shared among its pair's periodic images, with weights that fall as the seventh power of their distance, and the shares are then adjusted to meet Born and Huang's conditions of rotational invariance and zero stress. That leaves the modes at the superlattice's own wavevectors as they were calculated.", "The optical frequencies at Γ are without the shift of the longitudinal modes, which takes none above the highest.", "The zone's boundary is listed only where a wave doubles the cell. The softest mode there has 56% of its kinetic energy on Sr and 34% on O, and moves the atoms mostly across the wavevector. O moves furthest.", "The forces are those of its calculated antiferromagnetic order at 0 K.", "The dispersion's lines are in the reciprocal axes of the conventional cell, and run from Γ up to the wave that doubles the primitive cell. A point with * is interpolated, which is least sure for the lowest branches, and can make a real mode imaginary, or an imaginary one real. At ζ = 0 the longitudinal modes have their shift for that direction. The moments make some equivalent directions unlike. Each line is only one of those, and its indices don't say which."]}, "run_times": {"this_property": ["r²SCAN+U single point, 30 runs (spin-polarised): from 14 s (20 atoms, 256 k-points) to 97 s (40 atoms, 128 k-points) on 16 vCPUs (AMD EPYC), summing to 30 min.", "PBEsol+U single point, 3 runs (20 atoms, spin-polarised): from 8 s (36 k-points) to 26 s (256 k-points) on 4 vCPUs (AMD EPYC), summing to 54 s.", "PBEsol+U relaxation (20 atoms, 96 k-points, spin-polarised, 5 steps): 10 s on 16 vCPUs (AMD EPYC).", "PBEsol+U single point with band energies, 2 runs (20 atoms, 245 k-points, spin-polarised): 12 s (bands at 21 k-points) and 18 s (bands at 79 k-points) on 16 vCPUs (AMD EPYC).", "PBEsol+U single point with band energies (20 atoms, 245 k-points, bands at 6 k-points, spin-polarised): 20 s on 4 vCPUs (AMD EPYC).", "PBEsol+U DFPT permittivity and Born charges with their ground state (20 atoms, 96 k-points, further k-points of its own for the field's response, spin-polarised): 31 s on 16 vCPUs (AMD EPYC).", "phonopy, phonon spectrum and thermal properties from given force constants (10 atoms): 3 s on 4 vCPUs (Intel Xeon).", "phonopy, phonon spectrum and thermal properties from given force constants (10 atoms): 25 s on 1 vCPU (Intel Xeon).", "phonopy, phonon density of states from given force constants (10 atoms): 11 s on 1 vCPU (Intel Xeon).", "phonopy, phonon dispersion from given force constants (10 atoms): 1 s on 1 vCPU (Intel Xeon).", "Together these used 8.3 vCPU-hours."]}}